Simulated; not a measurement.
{"formula": "Pd5Ga2Sn", "space_group": "I4/mcm", "property": "plasma frequency and Fermi velocity", "method": {"name": "r²SCAN", "program": "The DFT code and BoltzTraP2 26.3.1", "known_error": "In our tests on 28 metals, its plasma frequencies missed the measured ones by 13% in the median and were mostly too high, most of all in the magnets Fe and FeSn, at 1.7 and 2.6 times the measured."}, "notes": ["BoltzTraP2 interpolated the bands from 1352 irreducible k-points. The sums over the Fermi surface are at 300 K, without spin–orbit coupling. The plasma frequency is Drude's, unscreened. All electrons are taken to have one mean free path λ, which isn't calculated. Correlations that make electrons heavier are left out."], "values": {"plasma_frequency_eV": 4.75, "rms_fermi_velocity_1e5_m_per_s": 6.36, "resistivity_times_mean_free_path_1e-16_ohm_m2": 14.5, "lowest_plasma_frequency_eV": 4.28, "highest_plasma_frequency_eV": 4.96, "resistivity_times_mean_free_path_along_best_axis_1e-16_ohm_m2": 13.4, "resistivity_times_mean_free_path_along_worst_axis_1e-16_ohm_m2": 17.4}, "structure": {"cell": {"a": 6.785, "c": 10.837}, "sites": [["Pd", "4c", 0, 0, 0], ["Pd", "16l", 0.1536, 0.6536, 0.1499], ["Ga", "8h", 0.3556, 0.8556, 0], ["Sn", "4a", 0, 0, 0.25]], "relaxed_in": "r²SCAN", "starting_structure": "a calculated one from the Alexandria database"}, "ground_state": {"method": "r²SCAN", "program": "dft", "energy_above_hull_meV_per_atom": 44, "magnetic_order": "none"}, "notes_on_the_results": {"notes": ["The plasma frequency is 4.96 eV in the ab plane and 4.28 along c, with a root mean square of 4.75. On their own k-mesh, these sums have 0.33 states per eV and atom at the Fermi level.", "The resistivity times λ is 13.4 × 10⁻¹⁶ Ω m² in the ab plane and 17.4 along c, with a harmonic mean of 14.5."]}, "run_times": {"this_property": ["r²SCAN single point with band energies, 10 runs (16 atoms, 200 k-points): from 15 s (bands at 40 k-points) to 69 s (bands at 320 k-points) on 16 vCPUs (Intel Xeon), summing to 8.2 min.", "BoltzTraP2, band interpolation and Boltzmann transport, 5 runs (16 atoms, 8 bands): from 7 s (40 irreducible k-points) to 31 s (1,352 irreducible k-points) on 4 vCPUs (Intel Xeon), summing to 72 s.", "Together these used 2.3 vCPU-hours."]}}